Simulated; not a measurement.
{"step": "TiI3* → TiI2* + I*", "face": "TiN(100)", "about": "Part of a network of reactions for the thermal atomic layer deposition of TiN on itself. The slab was cut from the crystal at rev-vdW-DF2's lattice (a = 4.230 Å), and is 6.4 Å thick, with its lowest 50% of atoms held and N and Ti outermost. In rev-vdW-DF2 it had the lowest surface energy of 6 endings with the film's own formula, of 6 low-index faces that aren't polar, each in its smallest cell. In rev-vdW-DF2's tests of this slab with Cl, CO and an adatom, a finer k-mesh than the energies' moved an energy of adsorption by up to 0.03 eV (1.4%), a wider cell (where the site was the same) by 0.010 eV (0.5%), and more held layers by 0.12 eV (6.2%), where the percentages are of those energies' mean size. Its low work function can bring the program's warning of density in the vacuum, but 7.5 Å more vacuum moved the energies of NH₃, NH₂ and Br by under 0.001 eV (0.1% of their binding). Vibrations are taken on a rigid slab, so by the reduced mass the stretch of a bond to one of its N, other than H's, can be a quarter or more too low.", "method": "Plane-wave PAW DFT in our DFT code. rev-vdW-DF2 made the structures and vibrations, from starts that learned potentials proposed, and r²SCAN+rVV10, optB88-vdW and RPBE are single points on those structures. optB88-vdW is close kin to rev-vdW-DF2, so their agreement shows little, and RPBE has no dispersion, so it binds large fragments too weakly. A star marks what is adsorbed. Each fragment is alone in its cell on a clean face, where a film that grows is crowded and rough. Energies are electronic, with no zero-point energy unless they say so. The slab is Ti48N48, with its lowest 48 atoms held, in a cell of 1.07 nm² by 22.5 Å, with a dipole correction. Its k-mesh is 2×2 shifted for structures and 3×3 for energies, which are extrapolated from a Gaussian smearing of 0.2 eV. Each energy had a search for lower electronic states. rev-vdW-DF2's also tested for a magnet, and the other methods have spin only where it found one. Wavenumbers are with the slab held still, so by the reduced mass the stretch of a bond to one of its atoms is too low, by up to about half where that atom is much the lighter. Reactants and products are each at their lowest found, and apart, from runs that aren't among those timed here. Atoms count as bonded within 1.22 times the sum of their covalent radii plus 0.1 Å, and hollows of different stacking aren't told apart.", "search": "The learned potential PET-MAD began 18 scans and 40 guesses with the bonds half made, and refined the lowest, which it also tried at 24 other places. Another learned potential climbed from 32 copies of the lowest tops. DFT tried 1 of the lowest paths, and a lower one may exist. Moves between sites and conformers are taken to be faster than the step. One calculator jumped between all these structures, which is the likely cause of any warning on its trajectory's energy.", "known_errors": ["Against 15 barriers of small molecules on Ru, Rh, Ir and NiAl, derived from measurements (three are those of functionals that match molecular beams, one of them RPBE), the mean absolute error was 0.41 eV (46% of the mean size) in rev-vdW-DF2, 0.50 (55%) in r²SCAN+rVV10, 0.35 (39%) in optB88-vdW and 0.16 (18%) in RPBE. On average rev-vdW-DF2 put the 7 from the gas 0.56 eV (77%) too low, the 5 splittings on the surface 0.29 eV (31%) too low and the 3 recombinations 0.28 eV (22%) too high. In rev-vdW-DF2, 29 differences between them of over 0.2 eV (0.87 on average) were 58% off, and 86% had the right sign. So rev-vdW-DF2 missed our pass mark (0.2 eV and 25%, with differences under 50% off and 85% right in sign). RPBE met it. Trends between faces are barely tested. No measured case had a halogen, a precursor or a large ligand, or was on Mo or a silicide.", "In all 26 whole reactions that were checked against tabulated enthalpies (of metal halides, carbonyls and RuO₄), all four methods put the way from the gaseous precursor to the film too far uphill, by a mean 1.6 to 1.9 eV a molecule (47% to 57% of the mean size). Their spread doesn't show this error, and how it's shared among the steps is unknown.", "A random 162 steps were searched again on PET-MAD alone, about three times as hard and from another seed. In rev-vdW-DF2 its top was over 0.1 eV lower (about 14% of a typical barrier) in 24, and that much higher in 11. Only 10 of the lower ones were converged saddles that lead to the products, and those were at most 0.5 eV lower.", "As a test of the program alone, VASP made r²SCAN+rVV10 single points on the same structures for 1099 steps of smaller fragments without spin. Its barriers differed from our DFT code's by a mean 0.004 eV (0.6% of their mean size), and by at most 0.03."], "outcome": "The top is a saddle that was converged on DFT's forces, with a negative curvature along its mode. DFT relaxations from its two sides gave the structures before and after it. Those could stop at 0.05 eV/Å, so either may be a shelf and no true minimum.", "top_above_the_reactants_eV": {"rev-vdW-DF2": 0.61, "r²SCAN+rVV10": 0.6, "optB88-vdW": 0.57, "RPBE": 0.54, "range": "0.07 eV, 12% of their mean size (0.04 eV without RPBE)"}, "reaction_energy_eV": {"rev-vdW-DF2": 0.44, "r²SCAN+rVV10": 0.45, "optB88-vdW": 0.39, "RPBE": 0.29, "range": "0.16 eV, 41% of their mean size (0.06 eV without RPBE)", "signs": "agree"}, "rates": {"about": "By transition-state theory, at kT/h over the highest in free energy of the top and the two sides, with no tunnelling, diffusion or count of equivalent paths. Where two fragments meet, a constant is per site, and is to be multiplied by both coverages. The adsorbate's atoms vibrate harmonically on a rigid slab, with imaginary modes and those under 50 cm⁻¹ raised to that, which understates the entropy of what is loosely bound.", "°C": [200, 300, 400], "forward": {"rev-vdW-DF2_zero_point_change_to_the_top_eV": -0.01, "rev-vdW-DF2_prefactor_over_the_top_at_300_°C_per_s": "3.3e+12", "log10_rate_constant_per_s": {"rev-vdW-DF2": [6.1, 7.3, 8.0], "r²SCAN+rVV10": [6.2, 7.3, 8.1], "optB88-vdW": [6.5, 7.6, 8.3], "RPBE": [6.8, 7.8, 8.5], "range": [0.7, 0.5, 0.5], "range_without_RPBE": [0.4, 0.3, 0.3]}}, "backward": {"rev-vdW-DF2_zero_point_change_to_the_top_eV": -0.01, "rev-vdW-DF2_prefactor_over_the_top_at_300_°C_per_s": "2.1e+12", "log10_rate_constant_per_s": {"rev-vdW-DF2": [10.6, 10.9, 11.1], "r²SCAN+rVV10": [10.8, 11.1, 11.3], "optB88-vdW": [10.5, 10.9, 11.1], "RPBE": [9.7, 10.1, 10.5], "range": [1.1, 1.0, 0.8], "range_without_RPBE": [0.3, 0.2, 0.2]}}}, "in_rev-vdW-DF2": {"apart": {"TiI3*": "Ti to 1 N and 4 Ti; I to 1 Ti (×3)", "TiI2*": "Ti to 1 N and 4 Ti; I to 1 Ti (×2)", "I*": "I to 1 Ti"}, "along_the_path": {"before": {"eV_against_the_top_on_the_structures_mesh": -0.61, "parting_Ti1–I3_Å": 2.73, "bonded": "Ti to 1 N and 4 Ti; I to 1 Ti (×3)"}, "top": {"eV_against_the_top_on_the_structures_mesh": 0.0, "parting_Ti1–I3_Å": 4.42, "bonded": "Ti to 1 N and 4 Ti; I to 1 Ti (×3)"}, "after": {"eV_against_the_top_on_the_structures_mesh": -0.01, "parting_Ti1–I3_Å": 4.86, "bonded": "Ti to 1 N and 4 Ti; I to 1 Ti (×3)"}}, "at_the_top": {"bonds_to_the_slab_Å": {"Ti1–N(s)": [1.92], "Ti1–Ti(s)": [2.98, 2.98, 3.02, 3.04], "I2–Ti(s)": [3.01], "I3–Ti(s)": [2.81], "I4–Ti(s)": [3.01]}, "own_bonds_Å": {"Ti1–I2": 2.65, "Ti1–I4": 2.65}, "bader_charge_e": -0.49, "bader_charges_e": {"Ti1": 1.21, "I2": -0.55, "I3": -0.59, "I4": -0.56}, "work_function_eV": {"clean": 3.17, "with_it": 4.51}, "d_band_centre_of_the_bonded_atoms_when_clean_eV": 0.79, "moment_of_the_cell_μB": 0.87, "largest_move_of_a_slab_atom_Å": 0.15, "wavenumbers_cm-1": "4 31 31 43 48 65 67 75 105 117 291 301", "structure_Å": "Ti1 0.00 0.00 1.97; I2 0.24 -2.46 2.92; I3 4.25 -0.90 2.77; I4 -0.52 2.41 2.94; Ti(s) -0.47 2.18 -0.06; Ti(s) 2.12 0.44 -0.08; Ti(s) -2.18 -0.41 -0.10; Ti(s) 0.38 -2.15 -0.07; N(s) -0.03 0.02 0.05; Ti(s) 4.53 -1.24 0.00"}}, "doubts": ["Some of these results are doubtful; see the notes after them."], "notes_on_the_results": {"doubts": ["On a rigid slab the saddle has no imaginary mode, so its lowest one is left out of the rates."]}, "run_times": ["a search for a fragment's poses with the learned potential PET-MAD (100 atoms): 340 s on 16 vCPUs (AMD EPYC).", "a search for a step's saddles with the learned potential PET-MAD (100 atoms): 868 s on 16 vCPUs (Intel Xeon).", "rev-vdW-DF2 search for a saddle and its ends in our DFT code, with the learned potential PET-MAD choosing the steps (100 atoms): 2,502 s on 16 vCPUs (AMD EPYC).", "rev-vdW-DF2 relaxation of a slab in our DFT code (96 atoms): 72 s on 16 vCPUs (Intel Xeon).", "rev-vdW-DF2 single point on a slab in our DFT code, with a search for lower electronic states, 3 runs (96 to 100 atoms): 50 to 399 s each on 16 vCPUs (AMD EPYC, Intel Xeon).", "r²SCAN+rVV10 single point on a slab in our DFT code, with a search for lower electronic states, 2 runs (96 to 100 atoms): 131 to 391 s each on 16 vCPUs (AMD EPYC).", "optB88-vdW single point on a slab in our DFT code, with a search for lower electronic states, 2 runs (96 to 100 atoms): 105 to 731 s each on 16 vCPUs (Intel Xeon).", "RPBE single point on a slab in our DFT code, with a search for lower electronic states, 2 runs (96 to 100 atoms): 47 to 206 s each on 16 vCPUs (AMD EPYC, Intel Xeon).", "searches for saddles and their ends with a learned potential, and not DFT (100 atoms): 9 s on one shared H100.", "rev-vdW-DF2 force constants of an adsorbate by finite differences in our DFT code (100 atoms): 458 s on 16 vCPUs (AMD EPYC)."]}